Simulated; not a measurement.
{"film": "amorphous InGaZnO₄ of low density (4.75 g/cm³)", "defect": "two H in an oxygen vacancy", "method": "Plane-wave PAW DFT in VASP 6.6.1, with the potentials In_d, Ga_d_GW, Zn, O and H, at 450 eV, in a periodic amorphous cell of about 72 metal atoms, made self-consistent at the one k-point (¼, ¼, ¼). Each run begins with a rough one in PBEsol, which in a charged cell gives a BRMIX warning, as it starts from neutral atoms. Every run is a single point at a structure that r²SCAN relaxed in our DFT code, in a cell that a learned potential had quenched. A defect's structure is a minimum from a search about one site. It needn't be the lowest there, nor its charge the stable one. The cell has one defect for about 100 O, and a uniform background cancels any charge. Its O are matched to the perfect film's by the least movement, which also names any vacant site, and a distance from the defect is from the nearest of that site and its H. r²SCAN and LAK are meta-GGAs, and HSE06 is a screened hybrid. A shift is a core electron's binding energy, as XPS sees it, less its element's mean in the perfect cell. An initial-state shift has no hole, and is that of the depth of r²SCAN's 1s level, for the metals too. A shift with the hole comes from the cost in total energy of taking an electron from one atom's O 1s, In 3d, Ga 2p or Zn 2p shell and out of the cell, while the valence electrons relax, without spin, and the atoms and the other core electrons are held. That cost less the 1s level's depth is set against its mean over eight O, or two atoms of that metal, drawn at random from the perfect cell, and the difference is added to the initial-state shift. A defect's cell is aligned with the perfect one on the levels of the half of the atoms that lie furthest from the defect. The atoms described are any hydroxyl's O, the nearest metal to any H on metal and, where electrons are trapped, the nearby metal or pair of metals whose spheres gain most s electrons in r²SCAN. Beside an H, those must also match the metals that hold the electrons in our DFT code. If that leaves no O or no metal, the most changed one is added, which is that within 4 Å whose 1s level the defect moves most, up or down. In, Ga and Zn count as bonded to O within 2.65, 2.35 and 2.5 Å, and to H within 2.45, 2.2 and 2.25, and H to O within 1.3.", "film's_making": "The film is modelled by 8 cubic, periodic and stoichiometric cells of 168 atoms, with no surface and no hydrogen of their own. A learned potential cooled each from a melt, at 10 K/ps from 1,900 to 700 K, in a swollen box that it then released, which left it less dense, with wider voids. r²SCAN relaxed the cells to zero pressure, though a cube keeps a shear stress of about 1 GPa, and aged them: it put a vacancy (neutral, and +2) or a proton at each O, or a hydride beside each metal atom, relaxed, undid that and relaxed again, and kept any form that was over 0.04 eV lower with no O–O or metal–metal bond. A wider search can still find lower ones. A sputtered or ALD film isn't made so, and its structure may differ.", "known_errors": "An initial-state shift can have the wrong sign beside a defect: in our first 450 or so defects, r²SCAN's hole added 0.4 to 1.0 eV at a hydroxyl, and took 0.3 to 1.0 eV from a metal with trapped electrons, 0.2 ± 0.1 from a hydride's metal and 0.1 ± 0.2 from an O beside a vacancy. Beside a charged defect that was alone, with no free carriers, the shifts would be roughly 0.2 eV higher for each positive charge and lower for each negative one, which can be 100% of them, and that isn't added. The few drawn atoms leave the zero of the shifts with a hole unsure by about 0.04 eV, or 8% of a shift of 0.5 eV. In five defects' cells, a cutoff of 600 eV or four k-points moved r²SCAN's shifts by at most 0.01 eV, or 2% of their mean size. Between gases, such shifts were within about 5% of those of PySCF with all electrons, though each metal had only two or three gases. No larger cell was tried, and no second code has repeated a film.", "lab_check": "Against hydroxyls' measured O 1s shifts in eight crystalline hydroxides and oxyhydroxides, r²SCAN's were 14% (0.16 eV) off on average, mostly too small, which passes our bar of 25%. LAK's and HSE06's were 12% off. In amorphous InGaZnO₄, ZnGa₂O₄ and ZnAl₂O₄, seven separations of O 1s from a metal's line, less the same in that metal's own oxide, were 92% (0.23 eV) off in r²SCAN, which misses that bar, though the sources themselves scatter by 0.1 to 0.3 eV. The shifts of metal–metal bonds in GaSe and InSe had the right sign and were 33% too small, but are too few for a test. No shift at a vacancy or a hydride was checked.", "series": "XPS shifts: pairs of H in oxygen vacancies in amorphous InGaZnO₄ of low density (4.75 g/cm³)", "cell": {"name": "cell 8, site 99", "atoms_with_no_defect": "In24 Ga24 Zn24 O96", "side_Å": 13.98, "film's_density_g/cm³": 4.75}, "charge": "0", "hydrogen_is": "two H on metals", "metals_about_the_vacant_site_in_the_perfect_film": "In2GaZn", "atoms_within_4_Å_of_the_defect_or_described_below,_by_their_numbers_in_this_cell,_xyz_in_Å": "the vacant site: 1.07 0.89 -1.39; H 167: 0.00 0.00 0.00; H 168: 1.64 0.90 -1.40; Ga 42: -0.98 1.24 -0.34; In 16: 2.03 2.45 -0.60; Zn 61: -0.35 -1.52 1.06; In 6: 2.83 -0.41 -2.59; Zn 50: 0.11 0.44 -3.65; O 127: 1.34 -0.96 1.95; O 78: -0.18 2.93 -0.42; O 160: -2.17 0.96 1.04; O 165: 4.25 0.94 -1.73; O 131: 0.71 -1.21 -2.95; O 166: -1.62 0.81 -2.05; O 125: 0.45 -2.72 -0.18; O 132: 2.15 0.90 -4.15; O 144: 3.20 -1.54 -0.88; O 147: 1.57 3.68 -2.35; Ga 38: 1.52 0.76 2.49; O 84: 1.80 2.24 1.47; Ga 47: -0.09 -2.62 -1.89; Zn 57: 2.40 2.85 -3.87; O 158: -1.85 -1.98 2.16; Ga 31: -1.73 1.20 2.84; O 85: 3.95 3.42 -0.42; O 129: -0.07 0.87 3.47; Ga 28: -0.07 4.28 -1.70; Ga 33: 4.88 2.68 -1.80; O 101: -1.88 -2.50 -2.03; O 77: -0.72 1.83 -4.56; In 5: 5.00 -0.51 -0.43", "about_this_form": ["A wider search in r²SCAN has since found a lower form at this site and charge.", "The perfect film here is a lower form of the cell, to which the search for this defect led, though the drawn atoms are the first form's."], "atoms": [{"line": "O 1s of atom 160", "is": "the most changed O within 4 Å", "neighbours_(and_how_many_O_each_metal_has)": "Ga at 1.84 Å (3 O), Ga at 1.87 Å (4 O), In at 2.34 Å (5 O)", "from_the_defect_Å": 2.59, "in_the_perfect_film": "Ga at 1.83 Å (4 O), Ga at 1.89 Å (4 O), Zn at 2.06 Å (4 O)", "moved_from_there_Å": 1.19, "initial-state_shift_in_r²SCAN_eV": -0.04, "of_which_the_change_from_the_perfect_film_eV": -0.54, "shift_with_the_hole_eV": {"r²SCAN": 0.08, "LAK": 0.11, "HSE06": 0.1}}, {"line": "Ga 2p of atom 42", "is": "the nearest metal to an H on metal", "neighbours": "O at 1.84, 1.87 and 1.87 Å; H at 1.62 Å; nearest metal Zn at 3.16 Å", "from_the_defect_Å": 1.62, "in_the_perfect_film": "O at 1.83, 1.87, 1.87 and 1.88 Å; nearest metal In at 2.96 Å", "moved_from_there_Å": 0.5, "initial-state_shift_in_r²SCAN_eV": 0.29, "of_which_the_change_from_the_perfect_film_eV": 0.08, "shift_with_the_hole_eV": {"r²SCAN": 0.09, "LAK": 0.11, "HSE06": 0.1}}, {"line": "In 3d of atom 16", "is": "the nearest metal to an H on metal", "neighbours": "O at 2.09, 2.16, 2.19 and 2.27 Å; H at 1.79 Å; nearest metal Ga at 2.99 Å", "from_the_defect_Å": 1.79, "in_the_perfect_film": "O at 2.10, 2.13, 2.17, 2.19, 2.36 and 2.43 Å; nearest metal Ga at 2.96 Å", "moved_from_there_Å": 0.15, "initial-state_shift_in_r²SCAN_eV": 0.44, "of_which_the_change_from_the_perfect_film_eV": 0.09, "shift_with_the_hole_eV": {"r²SCAN": 0.23, "LAK": 0.29, "HSE06": 0.23}}], "other_atoms_within_4_Å": {"columns": "the atom (and its neighbours), its distance from the defect in Å, its initial-state shift in r²SCAN, and the change in that from the perfect film, in eV", "rows": ["Zn 61 (3 O and 1 H, was 4 O) 1.88 0.19 0.38", "In 6 (5 O and 1 H, was 6 O) 2.13 -0.09 0.09", "Zn 50 (4 O, was 5 O) 2.50 0.72 0.66", "O 127 (Ga2Zn) 2.55 0.22 0.09", "O 78 (InGa2) 2.58 0.14 0.15", "O 165 (In2Ga, was In3Ga) 2.63 0.12 -0.47", "O 131 (InGaZn2) 2.64 0.55 0.25", "O 166 (In2GaZn) 2.74 0.48 -0.01", "O 125 (InGaZn) 2.76 -0.39 0.03", "O 132 (In2Zn2) 2.80 0.33 0.20", "O 144 (In3) 2.94 -0.56 0.00", "O 147 (InGaZn) 2.95 -0.04 -0.02", "Ga 38 (4 O) 3.01 0.25 0.01", "O 84 (InGaZn) 3.17 0.26 0.01", "Ga 47 (4 O) 3.23 -0.27 0.17", "Zn 57 (4 O) 3.24 0.40 0.03", "O 158 (InZn2) 3.47 -0.09 -0.12", "Ga 31 (4 O) 3.54 -0.11 -0.30", "O 85 (InGaZn) 3.56 0.33 0.00", "O 129 (Ga2Zn) 3.58 0.07 0.10", "Ga 28 (4 O) 3.59 0.20 0.18", "Ga 33 (4 O) 3.72 0.26 -0.15", "O 101 (InGa2) 3.73 -0.32 0.03", "O 77 (In2Zn) 3.76 0.10 0.24", "In 5 (5 O) 3.77 -0.45 -0.24"]}, "initial-state_shifts_in_r²SCAN_of_the_cell's_95_O": {"mean_change_from_the_perfect_film_of_the_16_within_4_Å_eV": 0.0, "greatest_eV": {"here": 0.77, "at_the_same_sites_in_the_perfect_film": 0.79}, "number_over_+0.8_eV": {"here": 0, "at_the_same_sites_in_the_perfect_film": 0}}, "mean_seconds_for_one_hole_on_16_vCPUs,_with_the_last_two_starting_from_r²SCAN's_orbitals": {"the start in PBEsol": 365, "r²SCAN": 613, "LAK": 726, "HSE06": 2842}, "run_times": ["r²SCAN ground state, with core levels and field gradients, in VASP, 2 runs (168 to 169 atoms): 783 to 892 s each on 16 vCPUs (AMD EPYC, Intel Xeon).", "single points with a core hole in r²SCAN, then LAK, then HSE06, in VASP, 3 runs (169 atoms): 4,289 to 4,758 s each on 16 vCPUs (AMD EPYC, Intel Xeon).", "LAK ground state, with core levels and field gradients, in VASP (169 atoms): 994 s on 16 vCPUs (Intel Xeon).", "HSE06 ground state, with core levels and field gradients, in VASP (169 atoms): 3,420 s on 16 vCPUs (AMD EPYC)."]}